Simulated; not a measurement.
{"compound": "Cu3(C5H4F3N2)3", "formula": "C15H12Cu3F9N6", "g_per_mol": 637.9, "ligands_with_charges_guessed_from_their_bond_lengths": {"C5H4F3N2": "Cc1cc(C(F)(F)F)n[n-]1, bound by 2 N to 2 metal atoms"}, "crystal": "The start is a measured structure (at 100 K, H. V. Rasika Dias et al., 2005, doi:10.1021/ja0427146; COD 4111692). As it's used here, it's in Cc and is made of molecules, with 2 C15H12Cu3F9N6 in a primitive cell.", "method": "Plane-wave PAW DFT in VASP 6.6.1, at 520 eV, without spin–orbit coupling. rev-vdW-DF2 relaxed the crystal, with its cell and in its starting symmetry unless a mode at Γ proved clearly unstable, and the free molecule. r²SCAN-D4, r²SCAN+rVV10 and, in all but the dearest crystals, PBE0-D4 are single points on those structures. The compound is taken to stay this crystal and to evaporate whole: melting, other crystal forms, the loss of a ligand and decomposition weren't calculated, so a value doesn't show that it can be sublimed. Each molecule is in a cube that keeps it over 9 Å from its images, with a dipole correction. The crystal's k-mesh is 2×2×2 for its energies, in a primitive cell of 7.4×12.6×12.8 Å. PBE0's exact exchange is cut off at 7 Å in both phases. No other size of molecule was tried in the vapour. Its vibrations weren't calculated, so it has no vapour pressure, and the crystal's stability is untested.", "known_errors": ["In a check against measurements, rev-vdW-DF2 met our marks for enthalpies and temperatures, but missed our mark for changes between like compounds. They're mostly halides, carbonyls, cyclopentadienyls and β-diketonates, with no amide or alkoxide. Some vibrations, single points and gases' shapes were redone after its first scores.", "On 69 measured crystals the enthalpy's mean error was 13% in rev-vdW-DF2, 13% in r²SCAN-D4, 19% in r²SCAN+rVV10 and 11% in PBE0-D4, with biases of +8%, +3%, +17% and +3%. Part of that is the measurements', as two of one compound differ by 13% on average, in the 39 that have several. In rev-vdW-DF2 the change between 92 like pairs was off by 14 kJ/mol (81% of its mean size), with the right sign in 40 of the 53 changes of 10 kJ/mol or more.", "On 29, the kelvins at which a measured pressure is reached were off by 8%, 12%, 8% and 12%, in that order of methods, and the pressures by a mean 1.0, 1.6, 1.0 and 1.7 powers of ten. For the 16 metal-organics, hypothetical packings included, log10 of the calculated pressure over the measured one averaged +1.2, +1.9, +0.1 and +2.4, and 9 M(acac)3's entropies of sublimation were 12 to 20% too high, which r²SCAN+rVV10's high enthalpies offset.", "Hypothetical packings were off by 24% in 25 enthalpies and 15% in 6 temperatures, in rev-vdW-DF2. The worst temperature, ZrBr4's, was off by -44%.", "A second DFT program, our DFT code, repeated 44 early crystals' static energies on the same structures. It differed by a mean 1.5% in r²SCAN+rVV10, but was always lower in rev-vdW-DF2: by 4 to 7% for compounds with carbon, and by up to 18% for halides.", "In small crystals, 680 eV (six tested) or finer grids (five) moved the static energies by 0.6% at most. Another 3 Å on the least vacuum and the mesh's least repeat (eleven) moved them by up to 0.3%, or 2% in SbI3. A larger cell for the vibrations moved six crystals' entropies by up to 1.6%, and their lowest optical modes by up to 7%, but in 39 whose first cell had forces of over 0.04 eV/Å it moved the entropy by up to 6%, and in 17 of those a low mode by 10 to 58%. ", "For a random 30 early molecules of over 35 atoms, a longer search of the gas's shapes, from another seed, gained at most 0.6 kJ/mol (0.3% of the static energy). "], "spin": {"net_unpaired_electrons": "0", "about": "No other spin of the crystal's own molecule was calculated. The monomer's spin was chosen separately."}, "sublimation": [{"change": "Cu3(C5H4F3N2)3, crystal → Cu3(C5H4F3N2)3, gas", "static_energy_kJ_per_mol": {"rev-vdW-DF2": 172.2, "r²SCAN-D4": 182.1, "r²SCAN+rVV10": 205.1, "PBE0-D4": 169.9, "range": "35.2 kJ/mol, 19% of their mean size"}, "enthalpy_at_298_K_kJ_per_mol_guessed_as_2RT_less": {"rev-vdW-DF2": 167.2, "r²SCAN-D4": 177.2, "r²SCAN+rVV10": 200.2, "PBE0-D4": 165.0, "range": "35.2 kJ/mol, 20% of their mean size"}}, {"change": "1/3 Cu3(C5H4F3N2)3, crystal → CuC5F3H4N2 (the monomer), gas", "static_energy_kJ_per_mol": {"rev-vdW-DF2": 323.6, "r²SCAN-D4": 346.9, "r²SCAN+rVV10": 357.1, "PBE0-D4": 322.3, "range": "34.8 kJ/mol, 10% of their mean size"}, "enthalpy_at_298_K_kJ_per_mol_guessed_as_2RT_less": {"rev-vdW-DF2": 318.7, "r²SCAN-D4": 342.0, "r²SCAN+rVV10": 352.2, "PBE0-D4": 317.3, "range": "34.9 kJ/mol, 10% of their mean size"}}], "parts_of_the_first_static_energy_kJ_per_mol": {"parting_the_rigid_molecules_in_rev-vdW-DF2": 179.3, "their_relaxing_in_the_gas_in_rev-vdW-DF2": -7.1, "the_D4_term_of_r²SCAN-D4": 103.3, "the_D4_term_of_PBE0-D4": 182.0}, "in_rev-vdW-DF2": {"mean_bonds_Å": {"measured": {"Cu–N": 1.857}, "relaxed_crystal": {"Cu–N": 1.848}, "gas": {"Cu–N": 1.844}}, "crystal": {"density_g_per_cm3": 2.128, "short_contacts_between_molecules_Å": {"N···H": 2.58, "F···H": 2.46, "F···C": 3.06, "Cu···Cu": 3.65}, "space_group": "Cc", "hall_symbol": "C -2yc", "cell_Å_and_degrees": [12.749, 22.249, 7.385, 90.0, 108.087, 90.0], "fractional_sites": "Cu 0.8455 0.4712 0.0703; Cu 0.1425 0.0516 0.1033; Cu 0.3596 0.1138 0.0763; F 0.4131 0.4279 0.2622; F 0.3587 0.4359 0.9514; F 0.9372 0.0128 0.1287; F 0.5397 0.1809 0.9086; F 0.6136 0.1797 0.2185; F 0.7139 0.1550 0.0356; F 0.4163 0.2511 0.2374; F 0.3453 0.2645 0.9301; F 0.2910 0.3214 0.1270; N 0.7188 0.4343 0.0872; N 0.4745 0.0077 0.0618; N 0.1499 0.1346 0.1042; N 0.6316 0.4685 0.0972; N 0.4781 0.0692 0.0597; N 0.2448 0.1612 0.0941; C 0.5869 0.3707 0.1076; C 0.6439 0.0340 0.0598; C 0.1250 0.2341 0.1076; C 0.6932 0.3752 0.0929; C 0.0738 0.4857 0.0620; C 0.0766 0.1779 0.1122; C 0.5516 0.4301 0.1095; C 0.5804 0.0851 0.0581; C 0.2297 0.2214 0.0964; C 0.7727 0.3271 0.0836; C 0.0968 0.4200 0.0659; C 0.9644 0.1639 0.1222; C 0.4420 0.4516 0.1132; C 0.6118 0.1492 0.0559; C 0.3191 0.2640 0.0971; H 0.5419 0.3298 0.1158; H 0.7288 0.0321 0.0591; H 0.0890 0.2780 0.1132; H 0.8033 0.3340 0.9610; H 0.7330 0.2828 0.0694; H 0.8445 0.3267 0.2135; H 0.1550 0.4065 0.2044; H 0.1346 0.4078 0.9560; H 0.0201 0.3939 0.0415; H 0.9068 0.1546 0.9796; H 0.9320 0.2022 0.1823; H 0.9655 0.1244 0.2121"}, "gas": {"Cu3(C5H4F3N2)3": {"search": "The learned potential OrbMol-v2 relaxed 16 shaken starts, with any groups turned, and no other isomer tried. DFT relaxed the shape that it has in the crystal's start, and the potential's lowest. They ended within 0.3 kJ/mol.", "ligand_atoms_at_bonding_distance": "Cu has 2 N (×3)", "dipole_D": 6.43, "structure_Å": "Cu -1.162 1.725 -0.972; Cu -1.079 -0.202 1.552; Cu 1.148 -0.479 -0.721; F -3.891 -0.678 3.334; F -4.777 1.170 4.139; F -2.616 0.793 4.338; F 3.892 -0.189 -2.314; F 2.729 -1.346 -3.768; F 3.906 0.386 -4.442; F 2.817 -3.104 -1.090; F 4.180 -2.147 0.335; F 3.622 -4.256 0.609; N -2.488 1.857 0.302; N 0.153 1.634 -2.260; N 0.229 -1.487 1.714; N -2.420 1.056 1.409; N 1.127 0.676 -2.161; N 1.172 -1.619 0.730; C -4.233 2.376 1.604; C 1.514 1.890 -4.017; C 1.565 -3.182 2.301; C -3.576 2.660 0.403; C 0.372 2.375 -3.374; C 0.451 -2.422 2.671; C -3.472 1.369 2.197; C 1.949 0.830 -3.221; C 1.978 -2.644 1.082; C -3.906 3.666 -0.648; C -0.539 3.490 -3.763; C -0.420 -2.527 3.877; C -3.690 0.671 3.490; C 3.112 -0.073 -3.432; C 3.139 -3.035 0.238; H -5.136 2.832 1.993; H 1.970 2.256 -4.929; H 2.010 -4.012 2.838; H -3.291 4.574 -0.541; H -4.961 3.964 -0.577; H -3.729 3.257 -1.654; H -1.449 3.112 -4.255; H -0.037 4.171 -4.463; H -0.852 4.071 -2.882; H -0.373 -1.611 4.486; H -0.104 -3.371 4.503; H -1.475 -2.680 3.598"}, "CuC5F3H4N2 (the monomer)": {"search": "The learned potential OrbMol-v2 relaxed 16 shaken starts, with its groups turned and its ligands swung about the metal. DFT relaxed the shape that it has in the crystal's start, and the potential's lowest. They ended within 0.3 kJ/mol.", "net_unpaired_electrons": 0, "ligand_atoms_at_bonding_distance": "Cu has 1 N", "dipole_D": 7.84, "structure_Å": "Cu -1.442 2.335 -0.253; F 0.403 -2.767 -1.466; F 1.825 -2.918 0.206; F 2.259 -1.608 -1.508; N -0.033 0.044 -0.646; N -0.535 0.870 0.300; C 0.475 -0.737 1.434; C -0.254 0.438 1.569; C 0.578 -0.930 0.042; C -0.723 1.160 2.786; C 1.257 -2.039 -0.680; H 0.874 -1.361 2.227; H -0.597 2.249 2.680; H -0.149 0.840 3.666; H -1.788 0.963 2.992"}}}, "run_times": ["r²SCAN single point on a molecule, to choose its spin, in VASP, 3 runs (15 to 45 atoms): 53 to 237 s each on 16 vCPUs (AMD EPYC, Intel Xeon).", "rev-vdW-DF2 relaxation of a crystal and its cell in VASP (90 atoms): 1,766 s on 16 vCPUs (AMD EPYC).", "single points on a crystal, up to r²SCAN+rVV10, in VASP (90 atoms): 733 s on 16 vCPUs (AMD EPYC).", "single points on a crystal, up to PBE0, in VASP (90 atoms): 8,026 s on 32 vCPUs (AMD EPYC).", "rev-vdW-DF2 single point on a molecule in its crystal's shape, in VASP (45 atoms): 330 s on 16 vCPUs (AMD EPYC).", "a search of a molecule's shapes, with the learned potential OrbMol-v2, 3 runs (15 to 45 atoms): 28 to 63 s each on 8 vCPUs (AMD EPYC, Intel Xeon).", "rev-vdW-DF2 relaxation of a molecule in VASP, 4 runs (15 to 45 atoms): 453 to 4,890 s each on 16 vCPUs (AMD EPYC, Intel Xeon).", "single points on a molecule, up to r²SCAN+rVV10, in VASP, 2 runs (15 to 45 atoms): 208 to 1,269 s each on 16 vCPUs (AMD EPYC, Intel Xeon).", "single points on a molecule, up to PBE0, in VASP, 2 runs (15 to 45 atoms): 157 to 448 s each on 16 vCPUs (AMD EPYC)."]}